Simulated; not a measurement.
{"formula": "LiYbS2", "space_group": "R-3m", "property": "optical response and colour of a metal", "method": {"name": "r²SCAN", "program": "dft", "known_error": "In our tests on 21 metals, its reflectance near 633 nm missed the measured one by 4 percentage points in the median, but by 19 to 28 in copper, TiN and AuAl₂, and in an earlier test by 38 in VN."}, "notes": ["The spectrum is that of independent particles, without local fields or spin–orbit coupling. The free electrons' damping isn't calculated, but taken as 0.1 eV. The transitions between bands are smeared by 0.1 eV, and their lifetimes, which would smooth peaks and dips, are left out.", "A reflectance is a flat surface's at normal incidence, and the colour is that of its mirror reflection in daylight. They and ε are means over polarisations. The film is free-standing and has that mean ε, and the sunlight is AM1.5G. The sphere is far smaller than the wavelength, and a value for a range is a mean over photon energy.", "These are the figures of the magnetic order that is given, and can change much with that order. The plasma energy and colour can be far off if the moments are false. Correlation, which makes the electrons of a narrow f band heavier, is left out, so the real plasma energies are probably lower. r²SCAN misplaces the f levels of Yb, so the transitions from or to them are unreliable.", "The lowest plasmon is taken as the first energy at which ε₁ rises through zero with an ε₂ under 2, or under 5 if that zero is sharp. The strongest peak of energy loss can lie far higher. Over 8 eV ε₁ often grazes zero, so the plasmon can be many eV wide, and another zero could have counted. Its energy hasn't been tested against measurement.", "The remaining notes are on the crystal's structure and ground state.", "r²SCAN binds trivalent Yb too weakly, by about 0.6 eV for each Yb atom beyond its usual error, and divalent YbCl₂ by 0.4, in our tests against measurement. It also puts Yb's filled 4f levels too high, which narrows the gap of a compound of divalent Yb or closes it.", "r²SCAN can give a metal moments that are too large, or that the real one lacks, and can choose the wrong order."], "caution": "The crystal's structure or ground state is in some doubt; see the notes after the results.", "structure": {"cell": {"a": 3.878, "c": 18.126}, "sites": [["Li", "3a", 0, 0, 0], ["Yb", "3b", 0, 0, 0.5], ["S", "6c", 0, 0, 0.2491]], "relaxed_in": "r²SCAN", "starting_structure": "a calculated one from the Materials Project"}, "values": {"unscreened_plasma_energy_of_free_electrons_eV": 0.92, "polarisation_of_plasmon_and_onset": "across c", "lowest_plasmon_eV": 19.0, "interband_onset_eV": null, "reflectance_percent": {"450 nm": 16, "550 nm": 14, "633 nm": 12, "650 nm": 13}, "permittivity_at_633_nm": {"ε1": 4.0, "ε2": 1.3}, "interband_ε2": {"0.5 eV": 2.3, "0.75 eV": 12, "1 eV": 6.7, "1.25 eV": 3.5, "1.5 eV": 1.8, "2 eV": 1.2, "3 eV": 0.44, "5 eV": 4.0}, "colour_CIELAB": {"L*": 44, "a*": 0, "b*": -5, "C*": 5}, "sunlight_absorbed_by_an_opaque_piece_percent": 81, "daylight_through_a_10_nm_film_percent": 86, "width_of_hyperbolic_range_eV": null, "absorption_of_a_small_sphere_in_water_um2_per_um3": {"400 to 700 nm": 3.2, "700 to 1350 nm": 7.5}, "mean_interband_ε2_from_800_to_2500_nm": 5.5}, "ground_state": {"method": "r²SCAN", "program": "dft", "energy_above_hull_meV_per_atom": 36, "magnetic_order": "antiferromagnetic"}, "notes_on_the_results": {"notes": ["The free electrons' plasma energy is 0.92 eV (1.1 across c and 0.5 along c). The plasmon is given for light polarised across c, where the crystal conducts best. That polarisation's ε₁ first rises through zero at 0.35 eV, but with an ε₂ of 4.9 that is too damped to count as a plasmon. With such a loss a zero counts only if its width is under a fifth of its energy, and this one's width is 0.13 eV, which depends on the assumed damping. The lowest zero that is sharp, or has little loss, is the plasmon at 19.00 eV.", "Up to 8 eV, the mean ε₂ of the transitions between bands has local peaks of 12 at 0.8 eV, 8.7 at 4.4 eV and 9.1 at 7.1 eV. For light polarised across c, the ε₂ of the transitions between bands is already over 1 at 0.3 eV, the lowest energy that is looked at, so no onset is given. But it falls under 1 higher up. Counting only energies below 5 eV, it stays there longest from 2.25 eV, and that stretch ends at 3.76 eV. A clear window, in which it stays under 1 just above the plasmon, is looked for only where the plasmon lies under 5 eV.", "At 633 nm, depending on the polarisation, it reflects 13% across c and 11% along c, a contrast of 2 points.", "Between 0.5 and 5 eV, a small sphere of it in water absorbs with its most prominent peak at 4.76 eV, where its cross-section for each volume is 35 μm² per μm³ and ε is 2.3 + 5.9i for the polarisation that absorbs most. The sphere's plasmon needs ε₁ near −3.5 and a small ε₂.", "From 0.77 eV to 0.93 eV, ε₁ is negative for one polarisation and positive for another, and that is the widest of several such stretches. But to count as hyperbolic it has to be larger in size than ε₂ in both, and no such range is 0.05 eV wide. Within that stretch it comes nearest at 0.88 eV, where ε is 0.13 + 6.2i across c and 8.9 + 6.1i along c.", "The order of its spins splits polarisations that the structure makes alike, so its contrast between polarisations and any hyperbolic range may owe something to that order, and aren't given as values.", "The remaining notes are on the crystal's structure and ground state.", "With an open 4f shell on Yb, the crystal may really have a gap: in our tests r²SCAN left none in NaYbS₂, to which HSE06 gave 2.2 eV."]}, "run_times": {"this_property": ["r²SCAN single point with independent-particle optics (8 atoms, 1,568 k-points, 56 empty bands, spin-polarised): 30 min on 16 vCPUs (AMD EPYC)."]}}